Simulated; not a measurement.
{"fragment": "SiN", "formula": "SiN", "face": "tetragonal MoSi₂(112)", "about": "Part of a survey of atoms and small clusters of C, B, Si and P, some with N or O, which a precursor or co-reactant might leave in the thermal atomic layer deposition of MoSi2 on itself. The slab was cut from the crystal at rev-vdW-DF2's lattice (a = 3.215, c = 7.867 Å), and is 8.3 Å thick, with its lowest 57% of atoms held and Si outermost. In rev-vdW-DF2 it had the lowest surface energy of 19 endings of 9 low-index faces that aren't polar, each in its smallest cell, at chemical potentials midway between those of the film's equilibria with its two neighbouring solids. In rev-vdW-DF2's tests of this slab with Cl, CO and an adatom, a finer k-mesh than the energies' moved an energy of adsorption by up to 0.02 eV (1.8%), a wider cell (where the site was the same) by 0.03 eV (2.3%), and more held layers by 0.09 eV (7.4%), where the percentages are of those energies' mean size. Its outer atoms shift off their symmetric places, in patterns that lie within 0.02 eV a cell of one another. The film is taken to be this form of the crystal, though it may grow in another, or be amorphous.", "method": "Plane-wave PAW DFT. rev-vdW-DF2 made the structures and vibrations, from starts that learned potentials proposed, and r²SCAN+rVV10, optB88-vdW and RPBE are single points on those structures. optB88-vdW is close kin to rev-vdW-DF2, so their agreement shows little, and RPBE has no dispersion, so it binds large fragments too weakly. A star marks what is adsorbed. Each fragment is alone in its cell on a clean face, where a film that grows is crowded and rough. Energies are electronic, with no zero-point energy unless they say so. The slab is Mo24Si60, with its lowest 48 atoms held, in a cell of 1.24 nm² by 22.5 Å, with a dipole correction. Its k-mesh is 2×2 shifted for structures and 3×3 for energies, which are extrapolated from a Gaussian smearing of 0.2 eV. Each energy had a search for lower electronic states. rev-vdW-DF2's also tested for a magnet, and the other methods have spin only where it found one. Free molecules and solids were relaxed in rev-vdW-DF2 too, in cells and meshes of their own, and each method has one cutoff for them and the slab. Atoms count as bonded within 1.22 times the sum of their covalent radii plus 0.1 Å, and hollows of different stacking aren't told apart. Wavenumbers are with the slab held still, so by the reduced mass the stretch of a bond to one of its atoms is too low, by up to about half where that atom is much the lighter.", "search": "The learned potential PET-MAD relaxed 40 starts, which were made by docking it at random sites. It then tried 16 changes to the lowest. Another learned potential relaxed 48 more starts. DFT relaxed 5 of the proposed structures.", "known_errors": ["Against 9 binding energies of H, O and small molecules on Ru, Rh and Ir, derived from measurements, the mean absolute error was 0.33 eV (29% of the mean size) in rev-vdW-DF2, 0.49 (43%) in r²SCAN+rVV10, 0.33 (29%) in optB88-vdW and 0.29 (25%) in RPBE. In rev-vdW-DF2, all of them were too strong. RPBE's error is mostly that of NH₃ and two alkanes, which it binds too weakly or not at all. In rev-vdW-DF2, 7 differences between them of over 0.2 eV (0.61 on average) were 25% off, and 100% had the right sign. So rev-vdW-DF2 missed our pass mark (0.2 eV and 25%, with differences under 50% off and 85% right in sign). Trends between faces are barely tested. No measured case had a halogen, a precursor or a large ligand, or was on Mo or a compound.", "No measured case had B, Si, P, a bare cluster or a C–C scission, and the error in an energy of formation grows with each atom.", "A random 75 early fragments were searched again, about three times as hard and from another seed. In rev-vdW-DF2 that found a state over 0.1 eV lower (3% of a mean formation energy) in 6 of them, by at most 0.8 eV. The larger ones among them had had about 50 to 65 starts on PET-MAD, where later ones have 112."], "first_starts_that_became_something_else_on_PET-MAD": {"N* + Si*": 1}, "formation_energy_eV": {"reaction": "NH3(g) + SiH4(g) → SiN* + 3.5 H2(g)", "rev-vdW-DF2": -0.34, "r²SCAN+rVV10": -0.09, "optB88-vdW": -0.35, "RPBE": 0.34, "range": "0.69 eV, 246% of their mean size (0.26 eV without RPBE)", "signs": "differ, but only by RPBE's"}, "in_rev-vdW-DF2": {"bonded": "N to 1 Mo and 2 Si; Si to 1 Mo and 3 Si", "bonds_to_the_slab_Å": {"N1–Si(s)": [1.81, 1.86], "N1–Mo(s)": [2.26], "Si2–Si(s)": [2.45, 2.88, 2.91], "Si2–Mo(s)": [2.68]}, "own_bonds_Å": {"N1–Si2": 1.88}, "bader_charge_e": -1.42, "bader_charges_e": {"N1": -2.12, "Si2": 0.7}, "work_function_eV": {"clean": 4.58, "with_it": 4.66}, "d_band_centre_of_the_bonded_atoms_when_clean_eV": -0.28, "largest_move_of_a_slab_atom_Å": 0.6, "wavenumbers_cm-1": "148 238 305 413 507 651", "poses_and_their_eV_above_it_on_the_structures_mesh": [["N to 1 Mo and 2 Si; Si to 1 Mo and 3 Si", 0.0], ["N to 1 Mo and 2 Si; Si to 1 Mo and 3 Si", 0.03], ["N to 1 Mo and 1 Si; Si to 1 Mo and 2 Si", 0.16], ["N to 2 Si; Si to 1 Mo and 2 Si", 0.19], ["N to 1 Mo and 1 Si; Si to 1 Mo and 4 Si", 0.33]], "structure_Å": "N1 0.00 0.00 0.58; Si2 -0.03 -1.68 1.42; Mo(s) -0.05 -1.34 -1.24; Si(s) -0.98 1.17 -0.39; Si(s) 1.78 0.15 0.06; Si(s) 2.20 -2.19 -0.33; Si(s) -1.90 -2.60 0.13"}, "doubts": ["Some of these results are doubtful; see the notes after them."], "notes_on_the_results": {"doubts": ["It moves distant atoms of the slab by up to 0.52 Å, so its energy may include a change of the face itself."]}, "run_times": ["a search for a fragment's poses with the learned potential PET-MAD (86 atoms): 272 s on 16 vCPUs (Intel Xeon).", "relaxations with a learned potential, and not DFT (86 atoms): 9 s on one shared H100.", "rev-vdW-DF2 relaxation of a slab, 6 runs (84 to 86 atoms): 23 to 177 s each on 16 vCPUs (AMD EPYC, Intel Xeon).", "rev-vdW-DF2 single point on a slab, with a search for lower electronic states, 3 runs (84 to 86 atoms): 14 to 272 s each on 16 vCPUs (AMD EPYC, Intel Xeon).", "r²SCAN+rVV10 single point on a slab, with a search for lower electronic states, 2 runs (84 to 86 atoms): 67 to 133 s each on 16 vCPUs (AMD EPYC, Intel Xeon).", "optB88-vdW single point on a slab, with a search for lower electronic states, 2 runs (84 to 86 atoms): 30 to 36 s each on 16 vCPUs (AMD EPYC).", "RPBE single point on a slab, with a search for lower electronic states, 2 runs (84 to 86 atoms): 15 to 34 s each on 16 vCPUs (AMD EPYC).", "rev-vdW-DF2 force constants of an adsorbate by finite differences in the DFT code (86 atoms): 181 s on 16 vCPUs (Intel Xeon)."]}